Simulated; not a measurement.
{"formula": "Rb2K6Au2O", "space_group": "P-31m", "property": "electric field gradients and quadrupole couplings", "method": {"name": "r²SCAN", "program": "dft", "known_error": "These runs use's own PAW data, which differ from the ground state's."}, "notes": ["The gradients are for atoms at rest. Vzz is the tensor's principal value of largest size. A coupling is the size of eQVzz/h, for the isotope's tabulated quadrupole moment Q (Stone, IAEA, INDC(NDS)-0833, 2021).", "Spin–orbit coupling is left out, which can move the gradients at and beside Au. In our tests it moved some heavy elements' by next to nothing, and Bi's in Bi₂Se₃ by over half."], "caution": "Some of these results are doubtful; see the notes after them.", "structure": {"cell": {"a": 8.411, "c": 8.383}, "sites": [["Rb", "2c", "1/3", "2/3", 0], ["K", "6k", 0.2629, 0, 0.3353], ["Au", "2d", "1/3", "2/3", 0.5], ["O", "1b", 0, 0, 0.5]], "relaxed_in": "r²SCAN", "starting_structure": "a calculated one from the Alexandria database"}, "values": {"sites": {"Rb": {"Vzz_1e21_V_per_m2": 0.61, "asymmetry": 0.0, "isotope": "87Rb", "quadrupole_coupling_size_MHz": 1.96, "highest_NQR_line_MHz": 0.98}, "K": {"Vzz_1e21_V_per_m2": -3.34, "asymmetry": 0.08, "isotope": "39K", "quadrupole_coupling_size_MHz": 4.87, "highest_NQR_line_MHz": 2.44}, "Au": {"Vzz_1e21_V_per_m2": -5.39, "asymmetry": 0.0, "Vzz_axis": "along c", "isotope": "197Au", "quadrupole_coupling_size_MHz": 71.3, "highest_NQR_line_MHz": 35.7}, "O": {"Vzz_1e21_V_per_m2": 0.23, "asymmetry": 0.03, "isotope": "17O", "quadrupole_coupling_size_MHz": 0.145, "highest_NQR_line_MHz": 0.043}}}, "ground_state": {"method": "r²SCAN", "program": "dft", "energy_above_hull_meV_per_atom": 58, "magnetic_order": "none"}, "notes_on_the_results": {"notes": ["At Au, a coarser mesh of k-points changes the gradient by 5%.", "By Löwdin's projections in the DFT code, Au's d orbitals hold 9.95 electrons, and dxy + dx²−y² − (dxz + dyz)/2 − dz² is 0.00, with z along the axis of Vzz. These counts move charge from anions to cations, so they compare only between sites with like neighbours, and to about 0.03 electron. A positive imbalance makes Vzz more positive, but uneven p orbitals, which aren't counted, often outweigh it.", "The gradient at Au is less sure than the known error says. Those of linear gold(I) were 11 to 38% too small, and those of square-planar gold(III) up to 1.9 mm/s off, most of all where the measured one is near zero.", "At Rb, K and O, a coarser mesh of k-points may change the gradient by up to a quarter, or by 0.04 × 10²¹ V/m² where it is small.", "The remaining notes are on the crystal's structure and ground state.", "The crystal's relaxation began in space group C2/m with 11 atoms in the primitive cell, and ended within 0.03 Å of the higher symmetry of space group P-31m."]}, "run_times": {"this_property": ["r²SCAN single point with electric field gradients (11 atoms, 448 k-points): 4.9 min on 4 vCPUs (Intel Xeon).", "r²SCAN single point with electric field gradients on a coarser k-mesh as a check (11 atoms, 180 k-points): 56 s on 4 vCPUs (Intel Xeon).", "r²SCAN single point (11 atoms, 180 k-points): 21 s on 16 vCPUs (Intel Xeon).", "Together these used 29 vCPU-minutes."]}}